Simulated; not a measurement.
{"material": "monolayer HfSe₂ on ZrC(100)", "family": "contacts to monolayer semiconductors", "design": {"channel": "HfSe2", "contact": "ZrC", "face": null}, "system": "monolayer HfSe₂ on ZrC(100)", "channel": "HfSe₂", "contact": "ZrC", "contact_structure": "rock salt", "contact_face": "(100)", "method": "One unstrained sheet on a slab of the contact, relaxed in r²SCAN+rVV10 by our DFT code, with 0.1 eV of Gaussian smearing, from a structure that the learned potential PET-MAD had chosen and relaxed. The free sheet's HSE06 band edges, with spin–orbit shifts from r²SCAN in VASP, are placed by the electrostatic potential at the sheet's innermost atoms. The values are the cells' weighted mean.", "check_against_measurements": {"summary": "Against published spectra of 18 monolayers on clean conductors (such as those of Bruix et al.), hole barriers were 0.20 eV off (root mean square, and 0.64 at worst), and the change from one channel to another 0.13 eV off, while three monolayer transistors' electron barriers (Xing et al. and Liu et al.) were 0.16 to 0.63 eV under the calculated ones. The change from one contact to another is much less sure: in those spectra it was 0.23 eV off, no better than predicting no change (0.20), and in devices, mostly of thicker flakes that were calculated as one sheet, it was 0.34 eV off against 0.42, a gain that rests on one laboratory's series, with only 5 of 14 large calculated changes measured at half their size or more. One more measured contact gave no result, as its relaxation didn't settle. A later comparison, with one spectrum each of MoSSe, WSSe, PtTe₂, phosphorene, arsenene and PbI₂ (such as that of Sakano et al.), was worse: their hole barriers were 0.38 eV off (0.73 for phosphorene), and a change of channel 0.41 eV, against 0.73 for predicting none. Beyond those, only the dichalcogenides of Mo and W, PtSe₂, InSe and GaSe were compared. The other properties, the metallic compounds and most of the other contacts weren't.", "properties": {"electron barrier": {"bar": "missed, with an error of 0.23 eV in a change of contact in spectra, against 0.20 for predicting no change, though it met the bar in devices and, over all the spectra, for a change of channel", "least_change_taken_as_resolved": "0.45 eV"}, "hole barrier": {"bar": "missed, with an error of 0.23 eV in a change of contact in spectra, against 0.20 for predicting no change, though it met the bar in devices and, over all the spectra, for a change of channel", "least_change_taken_as_resolved": "0.45 eV"}}, "failed": {"a barrier's change between two contacts, against spectra": "an error in a change of 0.23 eV, against a bar of 0.40 and 0.20 for predicting no change, though it beat that against devices"}}, "limits": "This is an ideal, clean and static contact to an undoped sheet, unlike a metal that is evaporated straight onto one. The free sheet's edges are moved rigidly, which leaves out the contact's screening of the gap and the mixing of their states. Barriers read from transistors can be far lower. Only pure Fe, Co and Ni have spin, and no charge density wave is looked for, though a contact's free top layer can relax into one. The sheet can shift one thin slab's work function by up to about 0.3 eV.", "caution": "Some of these results are doubtful; see the notes after them.", "definitions": "The electron barrier is the sheet's conduction edge less the Fermi level, and the hole barrier the Fermi level less its valence edge. The spacing is between the two facing planes of atoms. The work of separation parts the two without letting either relax.", "free_sheet": {"structure": "1T", "lattice_A": [3.754, 3.754], "ionisation_energy_eV": 5.908, "electron_affinity_eV": 4.772}, "values": {"electron_barrier_eV": 0.172, "hole_barrier_eV": 0.964, "work_function_of_slab_underside_eV": 3.979, "vacuum_level_change_on_adding_sheet_eV": 0.859, "rigid_work_of_separation_J_per_m2": 0.733, "spacing_between_outer_planes_A": 2.993}, "cells": [{"contact_thickness": "4 planes", "contact_strains": [-0.0122, -0.0223], "area_A2": 85.45, "weight": 0.5, "values": {"electron_barrier_eV": 0.168, "hole_barrier_eV": 0.968, "work_function_of_slab_underside_eV": 3.947, "vacuum_level_change_on_adding_sheet_eV": 0.884, "rigid_work_of_separation_J_per_m2": 0.755, "spacing_between_outer_planes_A": 2.99}, "largest_force_eV_per_A": 0.03, "structure_from_learned_potential": {"cell_A": [[-0.0, 6.503, 0.0], [-13.141, -3.251, 0.0], [0.0, 0.0, 27.223]], "symbols": ["Hf", "Se", "Se", "Hf", "Se", "Se", "Hf", "Se", "Se", "Hf", "Se", "Se", "Hf", "Se", "Se", "Hf", "Se", "Se", "Hf", "Se", "Se", "Zr", "Zr", "Zr", "Zr", "Zr", "Zr", "Zr", "Zr", "C", "C", "C", "C", "C", "C", "C", "C", "Zr", "Zr", "Zr", "Zr", "Zr", "Zr", "Zr", "Zr", "C", "C", "C", "C", "C", "C", "C", "C", "Zr", "Zr", "Zr", "Zr", "Zr", "Zr", "Zr", "Zr", "C", "C", "C", "C", "C", "C", "C", "C", "Zr", "Zr", "Zr", "Zr", "Zr", "Zr", "Zr", "Zr", "C", "C", "C", "C", "C", "C", "C", "C"], "positions_A": [[-11.714, 5.468, 18.703], [-11.706, 7.647, 20.218], [-9.837, 6.539, 17.093], [-7.957, 5.468, 18.701], [-7.962, 7.646, 20.218], [-6.105, 6.548, 17.09], [-9.835, 8.726, 18.659], [-9.834, 10.878, 20.223], [-7.943, 9.812, 17.09], [-4.198, 5.472, 18.683], [-4.212, 7.64, 20.218], [-2.352, 6.558, 17.085], [-6.086, 8.727, 18.672], [-6.07, 10.885, 20.221], [-4.176, 9.809, 17.084], [-0.444, 5.476, 18.672], [-0.458, 7.633, 20.222], [1.416, 6.561, 17.091], [-2.332, 8.723, 18.686], [-2.316, 10.893, 20.218], [-0.426, 9.799, 17.091], [0.008, -0.002, 14.074], [-3.274, -0.002, 14.084], [-6.562, -0.0, 14.095], [-9.852, 0.001, 14.098], [-0.003, 3.251, 14.095], [-3.292, 3.25, 14.085], [-6.575, 3.25, 14.075], [-9.854, 3.25, 14.068], [-11.496, -1.616, 14.04], [-1.639, 1.629, 14.043], [-4.924, 1.623, 14.044], [-8.211, 1.62, 14.046], [-11.497, 1.62, 14.046], [-1.644, 4.874, 14.044], [-4.929, 4.88, 14.043], [-8.212, -1.617, 14.04], [-11.498, 1.626, 11.742], [-1.643, 4.877, 11.742], [-4.928, 4.877, 11.742], [-8.213, -1.626, 11.742], [-11.498, -1.626, 11.742], [-1.643, 1.626, 11.742], [-4.928, 1.626, 11.742], [-8.213, 1.626, 11.742], [-9.856, 3.252, 11.764], [0.0, 6.503, 11.764], [-3.285, 0.0, 11.764], [-6.57, 0.0, 11.764], [-9.856, 0.0, 11.764], [0.0, 3.252, 11.764], [-3.285, 3.252, 11.764], [-6.57, 3.252, 11.764], [-9.856, 0.0, 9.397], [0.0, 3.252, 9.397], [-3.285, 3.252, 9.397], [-6.57, 3.252, 9.397], [-9.856, 3.252, 9.397], [0.0, 0.0, 9.397], [-3.285, 0.0, 9.397], [-6.57, 0.0, 9.397], [-8.213, 1.626, 9.349], [-11.498, 1.626, 9.349], [-1.643, 4.877, 9.349], [-4.928, 4.877, 9.349], [-8.213, -1.626, 9.349], [-11.498, -1.626, 9.349], [-1.643, 1.626, 9.349], [-4.928, 1.626, 9.349], [-8.213, -1.626, 7.076], [-11.498, -1.626, 7.076], [-1.643, 1.626, 7.076], [-4.928, 1.626, 7.076], [-8.213, 1.626, 7.076], [-11.498, 1.626, 7.076], [-1.643, 4.877, 7.076], [-4.928, 4.877, 7.076], [-6.57, 0.0, 7.0], [-9.856, 0.0, 7.0], [-13.141, 0.0, 7.0], [-3.285, 3.252, 7.0], [-6.57, 3.252, 7.0], [-9.856, 3.252, 7.0], [-13.141, -3.252, 7.0], [-3.285, 0.0, 7.0]]}, "structure_after_dft": {"cell_A": [[-0.0, 6.503, 0.0], [-13.141, -3.251, 0.0], [0.0, 0.0, 27.223]], "symbols": ["Hf", "Se", "Se", "Hf", "Se", "Se", "Hf", "Se", "Se", "Hf", "Se", "Se", "Hf", "Se", "Se", "Hf", "Se", "Se", "Hf", "Se", "Se", "Zr", "Zr", "Zr", "Zr", "Zr", "Zr", "Zr", "Zr", "C", "C", "C", "C", "C", "C", "C", "C", "Zr", "Zr", "Zr", "Zr", "Zr", "Zr", "Zr", "Zr", "C", "C", "C", "C", "C", "C", "C", "C", "Zr", "Zr", "Zr", "Zr", "Zr", "Zr", "Zr", "Zr", "C", "C", "C", "C", "C", "C", "C", "C", "Zr", "Zr", "Zr", "Zr", "Zr", "Zr", "Zr", "Zr", "C", "C", "C", "C", "C", "C", "C", "C"], "positions_A": [[-11.71, 5.464, 18.673], [-11.706, 7.638, 20.189], [-9.834, 6.54, 17.06], [-7.956, 5.464, 18.672], [-7.961, 7.638, 20.19], [-6.097, 6.545, 17.062], [-9.834, 8.718, 18.629], [-9.832, 10.872, 20.199], [-7.942, 9.812, 17.06], [-4.203, 5.462, 18.662], [-4.21, 7.632, 20.198], [-2.351, 6.554, 17.063], [-6.079, 8.715, 18.643], [-6.073, 10.876, 20.2], [-4.175, 9.804, 17.064], [-0.447, 5.464, 18.641], [-0.451, 7.624, 20.201], [1.417, 6.561, 17.06], [-2.322, 8.713, 18.664], [-2.316, 10.885, 20.197], [-0.43, 9.795, 17.062], [0.012, 0.001, 14.087], [-3.27, 0.001, 14.096], [-6.56, 0.0, 14.099], [-9.855, -0.0, 14.098], [-0.009, 3.252, 14.099], [-3.3, 3.252, 14.097], [-6.583, 3.252, 14.088], [-9.856, 3.252, 14.081], [-11.497, -1.621, 14.048], [-1.64, 1.627, 14.052], [-4.926, 1.624, 14.054], [-8.212, 1.622, 14.051], [-11.498, 1.622, 14.051], [-1.644, 4.876, 14.054], [-4.93, 4.878, 14.052], [-8.214, -1.621, 14.048], [-11.498, 1.626, 11.751], [-1.643, 4.877, 11.751], [-4.928, 4.877, 11.751], [-8.213, -1.626, 11.751], [-11.498, -1.626, 11.751], [-1.643, 1.626, 11.751], [-4.928, 1.626, 11.751], [-8.213, 1.626, 11.751], [-9.856, 3.252, 11.755], [0.0, 6.503, 11.755], [-3.285, 0.0, 11.755], [-6.57, 0.0, 11.755], [-9.856, 0.0, 11.755], [0.0, 3.252, 11.755], [-3.285, 3.252, 11.755], [-6.57, 3.252, 11.755], [-9.856, 0.0, 9.402], [0.0, 3.252, 9.402], [-3.285, 3.252, 9.402], [-6.57, 3.252, 9.402], [-9.856, 3.252, 9.402], [0.0, 0.0, 9.402], [-3.285, 0.0, 9.402], [-6.57, 0.0, 9.402], [-8.213, 1.626, 9.36], [-11.498, 1.626, 9.36], [-1.643, 4.877, 9.36], [-4.928, 4.877, 9.36], [-8.213, -1.626, 9.36], [-11.498, -1.626, 9.36], [-1.643, 1.626, 9.36], [-4.928, 1.626, 9.36], [-8.213, -1.626, 7.087], [-11.498, -1.626, 7.087], [-1.643, 1.626, 7.087], [-4.928, 1.626, 7.087], [-8.213, 1.626, 7.087], [-11.498, 1.626, 7.087], [-1.643, 4.877, 7.087], [-4.928, 4.877, 7.087], [-6.57, 0.0, 7.034], [-9.856, 0.0, 7.034], [-13.141, 0.0, 7.034], [-3.285, 3.252, 7.034], [-6.57, 3.252, 7.034], [-9.856, 3.252, 7.034], [-13.141, -3.252, 7.034], [-3.285, 0.0, 7.034]]}}, {"contact_thickness": "5 planes", "contact_strains": [-0.0122, -0.0223], "area_A2": 85.45, "weight": 0.5, "values": {"electron_barrier_eV": 0.176, "hole_barrier_eV": 0.96, "work_function_of_slab_underside_eV": 4.012, "vacuum_level_change_on_adding_sheet_eV": 0.835, "rigid_work_of_separation_J_per_m2": 0.711, "spacing_between_outer_planes_A": 2.996}, "largest_force_eV_per_A": 0.026, "structure_from_learned_potential": {"cell_A": [[-0.0, 6.503, 0.0], [-13.141, -3.251, 0.0], [0.0, 0.0, 29.607]], "symbols": ["Hf", "Se", "Se", "Hf", "Se", "Se", "Hf", "Se", "Se", "Hf", "Se", "Se", "Hf", "Se", "Se", "Hf", "Se", "Se", "Hf", "Se", "Se", "Zr", "Zr", "Zr", "Zr", "Zr", "Zr", "Zr", "Zr", "C", "C", "C", "C", "C", "C", "C", "C", "Zr", "Zr", "Zr", "Zr", "Zr", "Zr", "Zr", "Zr", "C", "C", "C", "C", "C", "C", "C", "C", "Zr", "Zr", "Zr", "Zr", "Zr", "Zr", "Zr", "Zr", "C", "C", "C", "C", "C", "C", "C", "C", "Zr", "Zr", "Zr", "Zr", "Zr", "Zr", "Zr", "Zr", "C", "C", "C", "C", "C", "C", "C", "C", "Zr", "Zr", "Zr", "Zr", "Zr", "Zr", "Zr", "Zr", "C", "C", "C", "C", "C", "C", "C", "C"], "positions_A": [[-11.717, 5.468, 21.086], [-11.709, 7.647, 22.602], [-9.839, 6.54, 19.477], [-7.96, 5.468, 21.084], [-7.964, 7.647, 22.601], [-6.107, 6.549, 19.474], [-9.838, 8.726, 21.043], [-9.837, 10.878, 22.607], [-7.946, 9.813, 19.474], [-4.201, 5.472, 21.066], [-4.214, 7.64, 22.602], [-2.355, 6.559, 19.469], [-6.088, 8.727, 21.055], [-6.073, 10.886, 22.605], [-4.179, 9.81, 19.468], [-0.446, 5.476, 21.055], [-0.461, 7.634, 22.606], [1.413, 6.562, 19.475], [-2.335, 8.724, 21.068], [-2.319, 10.893, 22.601], [-0.429, 9.8, 19.474], [0.006, -0.001, 16.451], [-3.276, -0.002, 16.461], [-6.564, -0.001, 16.472], [-9.854, 0.0, 16.475], [-0.004, 3.251, 16.472], [-3.292, 3.25, 16.461], [-6.576, 3.251, 16.451], [-9.855, 3.251, 16.445], [-11.497, -1.616, 16.423], [-1.64, 1.63, 16.426], [-4.925, 1.624, 16.427], [-8.212, 1.621, 16.43], [-11.498, 1.62, 16.429], [-1.644, 4.874, 16.427], [-4.93, 4.88, 16.426], [-8.213, -1.616, 16.423], [-11.498, 1.626, 14.118], [-1.643, 4.877, 14.118], [-4.928, 4.877, 14.118], [-8.213, -1.626, 14.118], [-11.498, -1.626, 14.118], [-1.643, 1.626, 14.118], [-4.928, 1.626, 14.118], [-8.213, 1.626, 14.118], [-9.856, 3.252, 14.144], [0.0, 6.503, 14.144], [-3.285, 0.0, 14.144], [-6.57, 0.0, 14.144], [-9.856, 0.0, 14.144], [0.0, 3.252, 14.144], [-3.285, 3.252, 14.144], [-6.57, 3.252, 14.144], [-9.856, 0.0, 11.753], [0.0, 3.252, 11.753], [-3.285, 3.252, 11.753], [-6.57, 3.252, 11.753], [-9.856, 3.252, 11.753], [0.0, 0.0, 11.753], [-3.285, 0.0, 11.753], [-6.57, 0.0, 11.753], [-8.213, 1.626, 11.738], [-11.498, 1.626, 11.738], [-1.643, 4.877, 11.738], [-4.928, 4.877, 11.738], [-8.213, -1.626, 11.738], [-11.498, -1.626, 11.738], [-1.643, 1.626, 11.738], [-4.928, 1.626, 11.738], [-8.213, -1.626, 9.403], [-11.498, -1.626, 9.403], [-1.643, 1.626, 9.403], [-4.928, 1.626, 9.403], [-8.213, 1.626, 9.403], [-11.498, 1.626, 9.403], [-1.643, 4.877, 9.403], [-4.928, 4.877, 9.403], [-6.57, 0.0, 9.363], [-9.856, 0.0, 9.363], [-13.141, 0.0, 9.363], [-3.285, 3.252, 9.363], [-6.57, 3.252, 9.363], [-9.856, 3.252, 9.363], [-13.141, -3.252, 9.363], [-3.285, 0.0, 9.363], [-6.57, 3.252, 7.084], [-9.856, 3.252, 7.084], [-13.141, 3.252, 7.084], [-3.285, 0.0, 7.084], [-6.57, 0.0, 7.084], [-9.856, 0.0, 7.084], [-13.141, 0.0, 7.084], [-3.285, 3.252, 7.084], [-4.928, 4.877, 7.0], [-8.213, -1.626, 7.0], [-11.498, -1.626, 7.0], [-1.643, 1.626, 7.0], [-4.928, 1.626, 7.0], [-8.213, 1.626, 7.0], [-11.498, 1.626, 7.0], [-1.643, 4.877, 7.0]]}, "structure_after_dft": {"cell_A": [[-0.0, 6.503, 0.0], [-13.141, -3.251, 0.0], [0.0, 0.0, 29.607]], "symbols": ["Hf", "Se", "Se", "Hf", "Se", "Se", "Hf", "Se", "Se", "Hf", "Se", "Se", "Hf", "Se", "Se", "Hf", "Se", "Se", "Hf", "Se", "Se", "Zr", "Zr", "Zr", "Zr", "Zr", "Zr", "Zr", "Zr", "C", "C", "C", "C", "C", "C", "C", "C", "Zr", "Zr", "Zr", "Zr", "Zr", "Zr", "Zr", "Zr", "C", "C", "C", "C", "C", "C", "C", "C", "Zr", "Zr", "Zr", "Zr", "Zr", "Zr", "Zr", "Zr", "C", "C", "C", "C", "C", "C", "C", "C", "Zr", "Zr", "Zr", "Zr", "Zr", "Zr", "Zr", "Zr", "C", "C", "C", "C", "C", "C", "C", "C", "Zr", "Zr", "Zr", "Zr", "Zr", "Zr", "Zr", "Zr", "C", "C", "C", "C", "C", "C", "C", "C"], "positions_A": [[-11.712, 5.466, 21.056], [-11.71, 7.641, 22.572], [-9.837, 6.541, 19.444], [-7.96, 5.466, 21.055], [-7.964, 7.641, 22.572], [-6.1, 6.546, 19.446], [-9.837, 8.718, 21.009], [-9.836, 10.874, 22.582], [-7.946, 9.814, 19.444], [-4.206, 5.464, 21.043], [-4.214, 7.636, 22.579], [-2.353, 6.555, 19.447], [-6.083, 8.716, 21.022], [-6.076, 10.879, 22.582], [-4.179, 9.806, 19.447], [-0.45, 5.465, 21.021], [-0.455, 7.627, 22.583], [1.415, 6.563, 19.444], [-2.325, 8.716, 21.045], [-2.319, 10.888, 22.579], [-0.433, 9.796, 19.446], [0.011, 0.0, 16.46], [-3.271, 0.001, 16.47], [-6.561, 0.0, 16.473], [-9.855, -0.0, 16.472], [-0.008, 3.252, 16.473], [-3.299, 3.252, 16.47], [-6.582, 3.252, 16.461], [-9.856, 3.252, 16.455], [-11.497, -1.621, 16.43], [-1.64, 1.627, 16.433], [-4.926, 1.624, 16.436], [-8.213, 1.622, 16.433], [-11.498, 1.622, 16.433], [-1.644, 4.875, 16.436], [-4.93, 4.878, 16.434], [-8.214, -1.621, 16.431], [-11.498, 1.626, 14.126], [-1.643, 4.877, 14.126], [-4.928, 4.877, 14.126], [-8.213, -1.626, 14.126], [-11.498, -1.626, 14.126], [-1.643, 1.626, 14.126], [-4.928, 1.626, 14.126], [-8.213, 1.626, 14.126], [-9.856, 3.252, 14.138], [0.0, 6.503, 14.138], [-3.285, 0.0, 14.138], [-6.57, 0.0, 14.138], [-9.856, 0.0, 14.138], [0.0, 3.252, 14.138], [-3.285, 3.252, 14.138], [-6.57, 3.252, 14.138], [-9.856, 0.0, 11.768], [0.0, 3.252, 11.768], [-3.285, 3.252, 11.768], [-6.57, 3.252, 11.768], [-9.856, 3.252, 11.768], [0.0, 0.0, 11.768], [-3.285, 0.0, 11.768], [-6.57, 0.0, 11.768], [-8.213, 1.626, 11.746], [-11.498, 1.626, 11.746], [-1.643, 4.877, 11.746], [-4.928, 4.877, 11.746], [-8.213, -1.626, 11.746], [-11.498, -1.626, 11.746], [-1.643, 1.626, 11.746], [-4.928, 1.626, 11.746], [-8.213, -1.626, 9.406], [-11.498, -1.626, 9.406], [-1.643, 1.626, 9.406], [-4.928, 1.626, 9.406], [-8.213, 1.626, 9.406], [-11.498, 1.626, 9.406], [-1.643, 4.877, 9.406], [-4.928, 4.877, 9.406], [-6.57, 0.0, 9.366], [-9.856, 0.0, 9.366], [-13.141, 0.0, 9.366], [-3.285, 3.252, 9.366], [-6.57, 3.252, 9.366], [-9.856, 3.252, 9.366], [-13.141, -3.252, 9.366], [-3.285, 0.0, 9.366], [-6.57, 3.252, 7.094], [-9.856, 3.252, 7.094], [-13.141, 3.252, 7.094], [-3.285, 0.0, 7.094], [-6.57, 0.0, 7.094], [-9.856, 0.0, 7.094], [-13.141, 0.0, 7.094], [-3.285, 3.252, 7.094], [-4.928, 4.877, 7.037], [-8.213, -1.626, 7.037], [-11.498, -1.626, 7.037], [-1.643, 1.626, 7.037], [-4.928, 1.626, 7.037], [-8.213, 1.626, 7.037], [-11.498, 1.626, 7.037], [-1.643, 4.877, 7.037]]}}], "notes_on_the_results": {"known_limit": "For monolayer HfSe₂ on ZrC(100), the barriers depend on where in the sheet its HSE06 edges are lined up. If r²SCAN+rVV10's potential is read at the face that is away from the contact, in place of the innermost atoms, the electron barrier is about 0.12 eV lower, and the hole barrier as much higher, which is 10% of the sheet's gap. Which reading is the better is untested here, so that is an uncertainty, and not a correction. Both come from the same runs of our DFT code, and differ because the contact doesn't shift the potential evenly through the sheet.", "notes": ["in the slab's own method the sheet's conduction edge lies at +0.00 eV from the Fermi level, so with 0.1 eV of smearing electrons enter that band and hold the Fermi level there; the electron barrier uses HSE06's edge with its spin–orbit shift, which lies at +0.17 eV from that one", "some of the sheet's atoms lie about a bond's length from the contact's, so mixed states may lie in its gap"]}, "run_times": ["starting structure from the learned potential PET-MAD, 2 runs (85 to 101 atoms): 51 to 52 s each on 16 vCPUs (AMD EPYC).", "r²SCAN+rVV10 relaxation in our DFT code (85 atoms): 221 s on 16 vCPUs (AMD EPYC).", "r²SCAN+rVV10 single point in our DFT code, 2 runs (85 to 101 atoms): 103 to 216 s each on 60 vCPUs (AMD EPYC, Intel Xeon).", "r²SCAN+rVV10 single points on the whole and its two parts in our DFT code (85 atoms): 241 s on 16 vCPUs (AMD EPYC).", "r²SCAN+rVV10 relaxation in our DFT code (101 atoms): 129 s on 60 vCPUs (AMD EPYC).", "r²SCAN+rVV10 single points on the whole and its two parts in our DFT code (101 atoms): 321 s on 60 vCPUs (Intel Xeon)."]}